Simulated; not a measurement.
{"formula": "In3AlAs4", "space_group": "P-43m", "property": "a dopant's or impurity's charge states, levels and formation energy", "of": {"defect": "Fe on In's site"}, "series": ["Guests on In's site in In3AlAs4 (P-43m)", "Fe on In's site in different crystals"], "results": {"r²SCAN+rVV10": {"method": {"name": "r²SCAN+rVV10 supercell at one k-point, searched from several starting structures in PBEsol, corrected for its size, and set against HSE06's band edges, with the energies of the states that are stable or nearly so from a larger supercell of 96 atoms at four k-points", "program": "VASP 6.6.1 for the supercells and the alignment of the band edges, and our DFT code for the host's permittivities, gap in HSE06 and competing phases, with our own scripts for the search, the relaxations and the size correction", "known_error": "As it's run here, against 45 measured levels of 3d metals on a site (19 in Si or Ge), this method was 0.21 eV off on average, or 17% of the gap (101% at worst), and mostly too high, where guessing mid-gap is 24% off. Any that it didn't find in the gap (8) count as at its edge. That missed our pass mark, since it often mistook the change from one guest to another. As it's run here, 30 levels of 3d metals were 0.19 eV from measured ones on average, or 22% of their mean depth, and mostly too high. Any that it didn't find in the gap (1) count as at its edge. The tests of the method as it's run here weren't blind: the calculation, and our rules for which values count, were refined after results on those cases had been seen, though nothing was fitted to them. With earlier builds and no larger supercell, a blind test passed our mark on 28 levels of Ti to Cu, nearly all in tetrahedral semiconductors, whose depths were 0.18 eV from measured ones on average (21% of the mean depth), though both in gaps of over 3.5 eV were 0.8 eV too high. Formation energies were checked only for 8 interstitial 3d metals in Si, and were 0.43 eV (16%) from measured ones on average, and mostly too low.", "formation_energies": "They are VASP's, all raised by 0.01 eV, which is our DFT code's difference from it on single points at a charge of 0, each with its own elements. That is because VASP's PAW files here are lighter."}, "values": {"host_band_gap_in_HSE06_eV": 1.04, "stable_charges": [0, -1], "transition_levels": [{"charges": "0/-1", "above_valence_band_eV": 0.8, "below_conduction_band_eV": 0.23}], "formation_energy_with_fermi_level_at_valence_band_top_eV": {"+1": 1.4, "0": 1.06, "-1": 1.86, "-2": 3.69}, "formation_energy_with_fermi_level_in_mid_gap_eV": 1.06, "growth_for_these_energies": {"favours_the_defect": "most", "chemical_potentials_from_elements_at_0_K_eV": {"Fe": -0.02, "In": -0.48}, "in_equilibrium_with": ["the phases into which the crystal would decompose, in its place", "solid Fe₁₄As from our own calculations", "solid FeAs₂ from the Materials Project", "solid InAs from the Materials Project"]}, "unpaired_electrons": {"0": 5, "-1": 4}, "capture_of_a_carrier": {"check_of_the_relaxation_energy": {"method": "r²SCAN+rVV10 in VASP, on its own structures, corrected for each cell's size", "in_the_first_supercell_at_one_k_point_eV": 0.07, "in_96_atoms_with_four_k_points_eV": 0.08}, "charge_before": -1, "captures": "hole", "zero_phonon_line_eV": 0.8, "relaxation_energy_eV": 0.07, "mean_phonon_energy_meV": null, "huang_rhys_factor": null, "classical_barrier_to_nonradiative_capture_eV": null, "emission_peak_if_radiative_eV": 0.73, "emission_width_at_300_K_eV": 0.14}}, "bader_charges": {"method": "Bader's partition of r²SCAN+rVV10's density in our DFT code, on VASP's structures and spins, in units of e. They are usually much smaller than formal charges.", "by_the_cell's_charge": {"0": {"guest": 0.87, "atom_that_it_replaces": 0.84, "nearest_neighbours": [{"element": "As", "count": 4, "mean_charge": -1.15, "in_the_perfect_crystal": -1.15}]}, "−1": {"guest": 0.75, "atom_that_it_replaces": 0.84, "nearest_neighbours": [{"element": "As", "count": 4, "mean_charge": -1.19, "in_the_perfect_crystal": -1.15}]}}}, "second_code": {"method": "Our DFT code repeated the stable states in r²SCAN+rVV10 as single points on VASP's structures and spins, with its own PAW files and its own energies of the elements. It then searched each for a lower electronic state, with the spin free and the atoms held. The structures, the band edges, any change in a larger supercell and any hydrogen-like estimate are taken from the first calculation, so those aren't checked.", "levels_above_valence_band": {"(0/−1)": {"VASP_eV": 0.8, "dft_eV": 0.79, "difference_as_percent_of_the_gap": -0.9}}, "formation_energy_from_the_elements_in_mid_gap": {"VASP_eV": 1.51, "dft_eV": 1.52, "difference_as_percent": 0.6}, "search_by_charge": {"0": "It found no state more than 0.05 eV lower.", "−1": "It found no state more than 0.05 eV lower."}}}, "HSE06": {"method": {"name": "HSE06 supercell at one k-point, with the atoms relaxed from where r²SCAN+rVV10 left them after a search in PBEsol, and corrected for its size, with r²SCAN+rVV10's changes of energy in a larger supercell of 96 atoms at four k-points", "program": "Our DFT code, after the semilocal runs in VASP 6.6.1, with our own scripts for the search, the relaxations and the size correction", "known_error": "As it's run here, against 45 measured levels of 3d metals on a site (19 in Si or Ge), this method was 0.18 eV off on average, or 16% of the gap (101% at worst), where guessing mid-gap is 24% off. Any that it didn't find in the gap (7) count as at its edge. That missed our pass mark, since it often mistook the change from one guest to another. As it's run here, 30 levels of 3d metals were 0.18 eV from measured ones on average, or 21% of their mean depth. Any that it didn't find in the gap (5) count as at its edge. The tests of the method as it's run here weren't blind: the calculation, and our rules for which values count, were refined after results on those cases had been seen, though nothing was fitted to them."}, "values": {"host_band_gap_eV": 1.04, "stable_charges": [0, -1], "transition_levels": [{"charges": "0/-1", "above_valence_band_eV": 0.42, "below_conduction_band_eV": 0.62}], "capture_of_a_carrier": {"check_of_the_relaxation_energy": {"method": "r²SCAN+rVV10 in VASP, on its own structures, corrected for each cell's size", "in_the_first_supercell_at_one_k_point_eV": 0.1, "in_96_atoms_with_four_k_points_eV": 0.1}, "charge_before": 0, "captures": "electron", "zero_phonon_line_eV": 0.62, "relaxation_energy_eV": 0.12, "mean_phonon_energy_meV": 29, "huang_rhys_factor": 4.2, "classical_barrier_to_nonradiative_capture_eV": 0.51, "emission_peak_if_radiative_eV": 0.5, "emission_width_at_300_K_eV": 0.2}}}, "DD-RSH-CAM": {"method": {"name": "DD-RSH-CAM supercell at one k-point, with the atoms relaxed from where r²SCAN+rVV10 left them after a search in PBEsol, and corrected for its size, with r²SCAN+rVV10's changes of energy in a larger supercell of 96 atoms at four k-points", "program": "Our DFT code, after the semilocal runs in VASP 6.6.1, with our own scripts for the search, the relaxations and the size correction", "known_error": "As it's run here, against 42 measured levels of 3d metals on a site (19 in Si or Ge), this method was 0.23 eV off on average, or 19% of the gap (89% at worst), where guessing mid-gap is 24% off. Any that it didn't find in the gap (7) count as at its edge. That missed our pass mark, since it often mistook the change from one guest to another. It gave no value for 3 more. As it's run here, 27 levels of 3d metals were 0.44 eV from measured ones on average, or 51% of their mean depth. We count that as a miss. Any that it didn't find in the gap (7) count as at its edge. It gave no value for 3 more, which may be the harder ones. The tests of the method as it's run here weren't blind: the calculation, and our rules for which values count, were refined after results on those cases had been seen, though nothing was fitted to them."}, "values": {"host_band_gap_eV": 1.15, "stable_charges": [0, -1], "transition_levels": [{"charges": "0/-1", "above_valence_band_eV": 0.4, "below_conduction_band_eV": 0.76}]}}}, "formation_energy_from_the_elements_in_mid_gap": {"about": "The guest comes from its element at 0 K, and any atom that it replaces returns to its own, so no compound limits their chemical potentials. The Fermi level is in the middle of HSE06's gap, and each method has its own lowest charge there. The elements have r²SCAN's structures and magnetic orders in each method, but for weak moments and moves worth under 0.05 eV, and any change that r²SCAN found in a larger supercell is added in each. Unless it's noted otherwise, the r²SCAN and rev-vdW-DF2 values are VASP's, shifted by our DFT code's difference from it on single points in r²SCAN. The HSE06 value comes from the same code and supercells as its levels, with no dispersion forces. The rev-vdW-DF2 value comes from single points in VASP on r²SCAN's structures and spins, at each charge within 0.5 eV of the lowest in r²SCAN. HSE06's and rev-vdW-DF2's formation energies haven't been checked against measurements. The charge in mid-gap is 0 in r²SCAN+rVV10, −1 in HSE06, 0 in rev-vdW-DF2. HSE06's value rests on elemental Fe, and a hybrid is poorly suited to a magnetic metal.", "r²SCAN+rVV10": {"program": "VASP, shifted towards our DFT code", "charge": 0, "energy_eV": 1.52}, "HSE06": {"program": "our DFT code", "charge": -1, "energy_eV": 0.95, "by_charge_with_fermi_level_at_valence_band_top_eV": {"0": 1.05, "−1": 1.47}}, "rev-vdW-DF2": {"program": "VASP, shifted towards our DFT code", "charge": 0, "energy_eV": 1.43}, "agreement": {"on_the_sign": "they agree", "spread_eV": 0.57, "spread_as_percent_of_the_mean_size": 44}}, "explaining_quantities": {"about": "These are for the first supercell, and the charges that came out stable, except those whose energy is only an estimate. Each functional relaxes from the last one's structure, and stops once it's predicted to gain under 8 meV more (16 in r²SCAN, after its first step), so distances may be a few hundredths of an Å off its own minimum, or still the last one's. One k-point can split bonds that should be equal, by as much as 6% for a soft centre in a narrow gap, and so a splitting of that size doesn't show a real distortion. A guest's move off its site may be false too. Orbitals are Kohn–Sham ones at the supercell's one k-point, which misses the band edges, and count from that functional's own valence-band top with no correction for the cell's charge, so they aren't transition levels. The nearest atoms needn't all be bonded.", "host_band_edges_on_r²SCAN+rVV10's_structure_with_the_mean_potentials_aligned": {"r²SCAN+rVV10": {"valence_band_top_eV": 0.0, "conduction_band_bottom_eV": 0.74}, "HSE06": {"valence_band_top_eV": -0.17, "conduction_band_bottom_eV": 0.87}}, "host_static_permittivity_in_r²SCAN_principal_values": [13.6, 13.6, 13.6], "r²SCAN+rVV10": {"moments_and_shares": "within VASP's atomic spheres", "nearest_atoms_of_the_replaced_atom_Å": {"As": [2.62, 2.62, 2.62, 2.63]}, "by_charge": {"0": {"nearest_atoms_Å": {"As": [2.44, 2.43, 2.44, 2.44]}, "guest_off_its_site_Å": 0.01, "largest_move_of_a_host_atom_Å": 0.2, "the_cell's_moment_μB": 5, "moment_on_the_guest_μB": 3.6, "highest_filled_orbital": {"eV": -0.28, "percent_on_the_guest": 14}, "lowest_empty_orbital": {"eV": 0.76, "percent_on_the_guest": 87}}, "-1": {"nearest_atoms_Å": {"As": [2.44, 2.44, 2.44, 2.44]}, "guest_off_its_site_Å": 0.01, "largest_move_of_a_host_atom_Å": 0.2, "the_cell's_moment_μB": 4, "moment_on_the_guest_μB": 3.29, "highest_filled_orbital": {"eV": 0.57, "percent_on_the_guest": 89}, "lowest_empty_orbital": {"eV": 1.38, "percent_on_the_guest": 84}}}}, "HSE06": {"moments_and_shares": "Hirshfeld's and Voronoi's, in our DFT code", "nearest_atoms_of_the_replaced_atom_Å": {"As": [2.62, 2.62, 2.62, 2.63]}, "by_charge": {"0": {"nearest_atoms_Å": {"As": [2.46, 2.46, 2.47, 2.47]}, "guest_off_its_site_Å": 0.01, "largest_move_of_a_host_atom_Å": 0.17, "the_cell's_moment_μB": 5, "moment_on_the_guest_μB": 3.89, "highest_filled_orbital": {"eV": -0.42, "percent_on_the_guest": 5}, "lowest_empty_orbital": {"eV": 1.35, "percent_on_the_guest": 53}}, "-1": {"nearest_atoms_Å": {"As": [2.48, 2.48, 2.48, 2.49]}, "guest_off_its_site_Å": 0.01, "largest_move_of_a_host_atom_Å": 0.15, "the_cell's_moment_μB": 4, "moment_on_the_guest_μB": 3.55, "highest_filled_orbital": {"eV": -0.21, "percent_on_the_guest": 9}, "lowest_empty_orbital": {"eV": 2.31, "percent_on_the_guest": 27}}}}, "DD-RSH-CAM": {"moments_and_shares": "Hirshfeld's and Voronoi's, in our DFT code", "nearest_atoms_of_the_replaced_atom_Å": {"As": [2.62, 2.62, 2.62, 2.63]}, "by_charge": {"0": {"nearest_atoms_Å": {"As": [2.49, 2.49, 2.49, 2.49]}, "guest_off_its_site_Å": 0.01, "largest_move_of_a_host_atom_Å": 0.14, "the_cell's_moment_μB": 5, "moment_on_the_guest_μB": 4.28, "highest_filled_orbital": {"eV": -0.46, "percent_on_the_guest": 2}, "lowest_empty_orbital": {"eV": 1.77, "percent_on_the_guest": 52}}, "-1": {"nearest_atoms_Å": {"As": [2.54, 2.54, 2.53, 2.53]}, "guest_off_its_site_Å": 0.0, "largest_move_of_a_host_atom_Å": 0.1, "the_cell's_moment_μB": 4, "moment_on_the_guest_μB": 3.78, "highest_filled_orbital": {"eV": -0.28, "percent_on_the_guest": 6}, "lowest_empty_orbital": {"eV": 2.52, "percent_on_the_guest": 3}}}}}, "structure": {"host": {"relaxed_in": "r²SCAN+rVV10", "relaxed_by": "our DFT code", "cell": {"a": 5.973}, "sites": [["In", "3c", 0, 0.5, 0.5], ["Al", "1a", 0, 0, 0], ["As", "4e", 0.2392, 0.2392, 0.2392]], "starting_structure": "an ordered model of a disordered alloy, made by putting other elements into a structure from the Materials Project or the Crystallography Open Database and relaxing it with the learned potential PET-OMat"}, "defect_in_r²SCAN+rVV10": {"supercell_vectors_Å": [[-5.973, -5.973, 5.973], [-5.973, 5.973, 5.973], [-5.973, 0.0, -11.945]], "the_16_nearest_atoms_from_the_guest_by_charge_Å": {"0": [["As", 1.31, -1.45, -1.45], ["As", -1.31, -1.45, 1.45], ["As", -1.31, 1.45, -1.46], ["As", 1.31, 1.45, 1.46], ["In", -2.95, 2.94, -0.01], ["In", 2.95, 2.94, 0.0], ["In", 2.94, -2.96, -0.01], ["In", -2.94, -2.96, 0.0], ["In", 2.95, 0.0, 2.95], ["In", -2.95, 0.0, -2.96], ["In", -2.95, -0.02, 2.96], ["Al", -0.01, 2.96, 2.96], ["Al", 0.01, 2.95, -2.96], ["In", 2.95, -0.02, -2.97], ["Al", 0.0, -2.96, 2.96], ["Al", 0.0, -2.96, -2.96]], "-1": [["As", -1.29, 1.46, -1.46], ["As", 1.3, 1.46, 1.46], ["As", -1.29, -1.48, 1.45], ["As", 1.3, -1.47, -1.45], ["In", -2.93, 2.93, -0.03], ["In", 2.93, 0.02, 2.93], ["In", 2.93, 2.93, 0.03], ["In", -2.93, 0.02, -2.94], ["In", -2.92, -0.05, 2.94], ["In", 2.93, -0.05, -2.95], ["In", -2.93, -2.97, 0.03], ["In", 2.93, -2.97, -0.04], ["Al", 0.01, 2.96, 2.96], ["Al", -0.01, 2.96, -2.96], ["Al", 0.03, -2.97, -2.96], ["Al", -0.03, -2.97, 2.96]]}}}, "notes": {"on all the methods": ["Charges from +3 to −3 were calculated, in a supercell of 48 atoms whose images lie 10.3 Å apart. There, at one mean-value k-point, away from Γ, VASP relaxed 48 defect structures with PBEsol, and then, with r²SCAN+rVV10, the best at each charge that the defect held. A relaxation stops, often at its first step in the second functional, once it is predicted to gain under 4 meV more in the first or 8 meV in the second (16 after its first step), and that gain is counted. One that runs out of steps may have up to 50 meV left. The size correction (after Kumagai and Oba) uses a static permittivity of 13.6. Of the structures in PBEsol, 12 began from random distortions, at charges of +1, 0 and −1. Where PBEsol left other forms near the best there, the lowest few were relaxed in r²SCAN+rVV10 too. That stage found no clearly lower state that is counted.", "Only the nearest neighbours are listed, so longer bonds may be left out.", "Every value leaves out spin–orbit coupling, which in r²SCAN+rVV10 narrows the host's gap by 0.10 eV (14%).", "The host was relaxed with its symmetry kept. On a coarser k-mesh that both codes took, VASP's gap with the supercell's PAW files differs from our DFT code's in HSE06 by −0.013 eV (−1.3%), and in DD-RSH-CAM by −0.074 eV (−6.4%). The conduction-band bottom is set by our DFT code's gap, so depths below it from VASP's cells would change by as much against VASP's own.", "DD-RSH-CAM's share of exact exchange comes from the electronic permittivity in r²SCAN, and wasn't made self-consistent. Fitted to the screening in the random-phase approximation on r²SCAN's bands, its inverse range is 1.17 Å⁻¹.", "The search can still miss a lower structure. In 91 settled defects of a random sample, twelve further random starting structures at each charge that they held lowered the least energy at some Fermi level by over 0.1 eV in 11, in r²SCAN's first supercell. The median of those falls was 0.4 eV (17% of the gap), and the largest 1.9 eV. Counting unstable charges too, 27 of 424 states fell by over 0.1 eV. This record's values include no such further random structures.", "To scale any error here, 0.1 eV is 9.6% of this crystal's gap in HSE06. The tests and other runs of ours that the methods' notes cite mostly used earlier builds of the programs."], "on r²SCAN+rVV10": ["Aligned by the mean electrostatic potential, HSE06's valence-band top lies 0.17 eV below r²SCAN+rVV10's, and its conduction-band bottom 0.13 eV above r²SCAN+rVV10's, whose gap is 0.74 eV with the supercell's settings. Unless it is said below, a deep level stays put while those edges move, so its depth changes by that edge's shift.", "With r²SCAN+rVV10, VASP also relaxed the states that are stable or nearly so in a larger supercell, of 96 atoms whose images lie 14.6 Å apart, and corrected them likewise. That changed their energies by −0.07 eV at 0 and −0.05 eV at −1. In that cell they and the perfect crystal were last relaxed with four k-points in place of one, which by itself changed their energies by up to 0.02 eV. The results include those changes, while the structures and the relaxation that follows a capture are the first cell's. Any other charge takes the change of the nearest one that was repeated. Counting from the valence-band top, the first cell alone gave (0/−1) at 0.79 eV.", "No positive state was found to be stable in the gap (though the crossing (+1/0) lies only 0.34 eV inside the valence band).", "At a charge of −1, with four unpaired electrons and 93% of the atoms' spin on one Fe, it has 4 As at 2.44 Å, where In had 4 As at 2.63 Å. At a charge of 0, with five unpaired electrons and 85% of the atoms' spin on one Fe, it has 4 As at 2.44 Å, where In had 4 As at 2.63 Å.", "These energies put the crystal 8 meV per atom above its competing phases of other formulas, which is within the functional's error, so it is taken as level with them, which narrows the chemical potentials' range or fixes them.", "At a charge of −1 the defect can capture a hole from the valence-band top, which frees 0.80 eV. The atoms then move, by 1.3 amu^½ Å in mass-weighted distance, and give 0.07 eV to phonons, so the emission peaks at 0.73 eV. Of that relaxation, 0.03 eV is the correction for the cell's size, mostly for the ions' polarisation beyond it. The motion and its forces are only those within the cell. They relax too little within the cell for the phonons' energy to be told from noise, but by a classical estimate the band is 0.14 eV wide at half its height at 300 K. As it came, that energy is 26 meV, for a Huang–Rhys factor of 2.6, which is only for information. The two states' parabolas cross 1.9 eV up, which is the classical barrier to capture without light. Any error in HSE06's gap passes into these energies. This isn't the light of a transition within Fe's own d or f shells, which wasn't calculated. With so little relaxation the barrier can't be told from noise either. In our tests of an earlier version of this method in GaN, emission peaks were 0.15 to 0.9 eV too low, or 4 to 26% of its gap.", "Where Fe has a partly filled d or f shell, its levels are less sure, since r²SCAN misplaces such a shell.", "With the Fermi level at the valence-band top, the formation energy is 2.90 eV at a charge of +3. By these runs that charge is never stable, and in a larger cell the defect may not keep it.", "At a charge of +2 and +1, where it isn't stable, the last carriers may be the band's own, which only so small a cell holds near the defect.", "The chemical potentials rest on energies at 0 K in r²SCAN+rVV10, by our DFT code, of the elements, the host and any competing phases, each relaxed within its symmetry and searched for lower magnetic states in small cells. Those phases were picked from lists of known and predicted crystals by earlier calculations and learned potentials' estimates, so one may have been missed. Unmeasured cells that seem to be only the host with a little of the guest weren't counted.", "The potentials depend on a compound of which our lists have no measured structure. If it isn't really so stable, the defect would usually cost less."], "on HSE06": ["Our DFT code then relaxed the perfect cell and seven of the defect's structures in HSE06, on the same lattice but without dispersion forces. The perfect cell's atoms hardly moved. The valence-band top and the gap of 1.04 eV are HSE06's by our DFT code for the crystal's own cell, whose atoms were relaxed likewise, but on a k-mesh and with its symmetry kept. That hardly changed the gap.", "At each structure's end our DFT code searched for a lower electronic state, with the net spin free. The atoms were held in that search, so it can miss a state that is lower only once they have moved. For the states that count it found none more than 0.03 eV lower.", "With r²SCAN+rVV10, VASP also relaxed the states that are stable or nearly so in a larger supercell, of 96 atoms whose images lie 14.6 Å apart, and corrected them likewise. That changed their energies by −0.07 eV at 0 and −0.05 eV at −1. In that cell they and the perfect crystal were last relaxed with four k-points in place of one, which by itself changed their energies by up to 0.02 eV. HSE06 wasn't run in that cell, and its energies at those charges are given the same changes. Any other charge takes the change of the nearest one that was repeated.", "As the Fermi level rises through the gap, the defect's charge goes from 0 to −1. (0/−1) lies 0.42 eV above the valence-band top and 0.62 eV below the conduction-band bottom. No positive state was found to be stable in the gap (though the crossing (+1/0) lies only 0.37 eV inside the valence band).", "Counting from the valence-band top, the study from r²SCAN+rVV10's energies, in the same gap, has (0/−1) at 0.80 eV.", "At a charge of −1, with four unpaired electrons and 89% of the atoms' spin on one Fe, it has 4 As at 2.48 Å, where In had 4 As at 2.63 Å. At a charge of 0, with five unpaired electrons and 78% of the atoms' spin on one Fe, it has 4 As at 2.46 Å, where In had 4 As at 2.63 Å.", "The defect's own relaxation in HSE06 gained 0.07 eV at +3, 0.05 eV at +2, 0.06 eV at +1, 0.02 eV at 0, 0.07 eV at −1 and 0.07 eV at −2.", "At a charge of 0 the defect can capture an electron from the conduction-band bottom, which frees 0.62 eV. The atoms then move, by 1.4 amu^½ Å in mass-weighted distance, and give 0.12 eV to phonons, so the emission peaks at 0.50 eV. Of that relaxation, 0.04 eV is the correction for the cell's size, mostly for the ions' polarisation beyond it. The motion and its forces are only those within the cell. By the forces that set off that motion, the phonons' mean energy is 29 meV, and so the Huang–Rhys factor is 4.2. That makes the band 0.14 eV wide at half its height in the cold, and 0.20 eV at 300 K. The two states' parabolas cross 0.51 eV up, which is the classical barrier to capture without light. Any error in HSE06's gap passes into these energies. Stiff modes rule the phonons' mean energy, so the Huang–Rhys factor is a lower bound. This isn't the light of a transition within Fe's own d or f shells, which wasn't calculated. This hybrid's light, as it's calculated here, wasn't checked against measurement.", "Where Fe has a partly filled d or f shell, its levels are less sure, since its starting structures and spins come from semilocal functionals, and a hybrid too can misplace such a shell."], "on DD-RSH-CAM": ["Our DFT code then relaxed the perfect cell and seven of the defect's structures in DD-RSH-CAM, on the same lattice but without dispersion forces. The perfect cell's atoms hardly moved. The valence-band top and the gap of 1.15 eV are DD-RSH-CAM's by our DFT code for the crystal's own cell, whose atoms were relaxed likewise, but on a k-mesh and with its symmetry kept. That hardly changed the gap. DD-RSH-CAM's share of exact exchange falls from 100% at short range to 9% at long range, which is the inverse of the crystal's electronic permittivity, and is half way between at 0.4 Å.", "At each structure's end our DFT code searched for a lower electronic state, with the net spin free. The atoms were held in that search, so it can miss a state that is lower only once they have moved. At a charge of +1 it found a state 0.29 eV lower, with a net moment of 4.0 μB, which isn't counted, since a carrier is in a band or a wide orbital there, which gains too much by exchange with itself in so small a cell.", "With r²SCAN+rVV10, VASP also relaxed the states that are stable or nearly so in a larger supercell, of 96 atoms whose images lie 14.6 Å apart, and corrected them likewise. That changed their energies by −0.07 eV at 0 and −0.05 eV at −1. In that cell they and the perfect crystal were last relaxed with four k-points in place of one, which by itself changed their energies by up to 0.02 eV. DD-RSH-CAM wasn't run in that cell, and its energies at those charges are given the same changes. Any other charge takes the change of the nearest one that was repeated.", "As the Fermi level rises through the gap, the defect's charge goes from 0 to −1. (0/−1) lies 0.40 eV above the valence-band top and 0.76 eV below the conduction-band bottom. No positive state was found to be stable in the gap.", "Counting from the valence-band top, the study from r²SCAN+rVV10's energies, in HSE06's gap of 1.0 eV, has (0/−1) at 0.80 eV. That puts (0/−1) 0.23 eV below HSE06's conduction-band bottom.", "At a charge of −1, with four unpaired electrons and 94% of the atoms' spin on one Fe, it has 4 As at 2.53 Å, where In had 4 As at 2.63 Å. At a charge of 0, with five unpaired electrons and 86% of the atoms' spin on one Fe, it has 4 As at 2.49 Å, where In had 4 As at 2.63 Å.", "In DD-RSH-CAM some of the charge is in a band at a charge of +3, +2 and −2, so those are left out.", "The defect's own relaxation in DD-RSH-CAM gained 0.35 eV at +1, 0.07 eV at 0 and 0.17 eV at −1.", "At a charge of 0 the defect can capture an electron from the conduction-band bottom, which frees 0.76 eV. The atoms then move, by 1.8 amu^½ Å in mass-weighted distance, and give 0.15 eV to phonons, so the emission peaks at 0.61 eV. Of that relaxation, 0.04 eV is the correction for the cell's size, mostly for the ions' polarisation beyond it. The motion and its forces are only those within the cell. By the forces that set off that motion, the phonons' mean energy is 28 meV, and so the Huang–Rhys factor is 5.2. That makes the band 0.15 eV wide at half its height in the cold, and 0.22 eV at 300 K. The two states' parabolas cross 0.62 eV up, which is the classical barrier to capture without light. Any error in DD-RSH-CAM's gap passes into these energies. Stiff modes rule the phonons' mean energy, so the Huang–Rhys factor is a lower bound. This isn't the light of a transition within Fe's own d or f shells, which wasn't calculated. This hybrid's light, as it's calculated here, wasn't checked against measurement.", "Where Fe has a partly filled d or f shell, its levels are less sure, since its starting structures and spins come from semilocal functionals, and a hybrid too can misplace such a shell."]}, "run_times": ["HSE06 single point, with a search for lower states, in our DFT code, 2 runs (48 atoms): 263 to 954 s each on 8 vCPUs (AMD EPYC, Intel Xeon).", "HSE06 relaxation, with a search for lower states, in our DFT code, 8 runs (48 atoms): 142 to 1,708 s each on 8 vCPUs (AMD EPYC, Intel Xeon).", "HSE06 band edges of the host in our DFT code, 2 runs (8 atoms): 15 to 27 s each on 16 vCPUs (Intel Xeon).", "HSE06 relaxation of the host's own cell in our DFT code (8 atoms): 22 s on 8 vCPUs (Intel Xeon).", "DD-RSH-CAM single point, with a search for lower states, in our DFT code, 2 runs (48 atoms): 393 to 2,831 s each on 8 vCPUs (Intel Xeon).", "DD-RSH-CAM relaxation, with a search for lower states, in our DFT code, 8 runs (48 atoms): 282 to 8,014 s each on 8 vCPUs (AMD EPYC, Intel Xeon).", "DD-RSH-CAM band edges of the host in our DFT code, 2 runs (8 atoms): 15 to 18 s each on 16 vCPUs (AMD EPYC).", "DD-RSH-CAM relaxation of the host's own cell in our DFT code (8 atoms): 57 s on 8 vCPUs (Intel Xeon).", "HSE06 single point of a reference in our DFT code, 2 runs (1 atoms): 20 to 43 s each on 8 vCPUs (AMD EPYC).", "r²SCAN+rVV10 single point, with a search for lower states, in our DFT code, 3 runs (48 atoms): 138 to 438 s each on 8 vCPUs (Intel Xeon).", "r²SCAN+rVV10 single point of a reference in our DFT code, 2 runs (1 atoms): 4 to 5 s each on 8 vCPUs (AMD EPYC)."]}